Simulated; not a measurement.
{"material": "amorphous SiO₂/largely crystalline HfO₂ with an oxide layer of 50% Gd and 50% Sm, at 3.6×10¹⁴ cations/cm²", "family": "thinner and thicker dipole layers between amorphous silica and largely crystalline hafnia", "design": {"dopant": "Sm", "codopant": "Gd", "share": 50, "cations": 4}, "added_cations_1e14_per_cm2": {"Gd": 1.81, "Sm": 1.81}, "method": "Learned potentials made this structure. NEP89 quenched the two films, and PET-MAD relaxed them, and then, with every mass set to 25 u, melted the middle of the stack at 5000 K, held it at 3200 K for 4.5 ps, cooled it to 1400 K in 9 ps and then to 100 K, and relaxed it. r²SCAN in VASP at 420 eV (PAW, Γ point, dipole correction) then relaxed it for up to 12 steps, towards 0.12 eV/Å. Atoms tagged 0 stayed where the potentials put them, and those tagged 2 moved as one body. A threshold shift is the vacuum step of a blank, which is the same stack with a layer of HfO₂, less this stack's. The learned potential is poor for open 4f shells, so it melted Y in place of Gd, and only the DFT relaxation tells the two apart. There Gd is trivalent, with its 4f electrons held in the core, so their levels are left out of the gap. The learned potential is poor for open 4f shells, so it melted Y in place of Sm, and only the DFT relaxation tells the two apart. There Sm is trivalent, with its 4f electrons held in the core, so their levels are left out of the gap. Our DFT code has no PAW file of Eu, Gd or Yb with 4f in the core, so VASP calculated these cells. The undoped ones are our DFT code's. The blank's layer has as many cations as this one. What HSE06 adds to the blank is taken from a blank with eight. No cell was tested for whether bonds still join the silica to the hafnia.", "check_against_measurements": "At this dose the method failed its check. With La, Al and Y, mean shifts from the blank were 0.165 V off, where predicting no shift gives 0.166, though the three came out in the measured order. From the stack with no layer, which wasn't the check's zero, they were 0.05 V off. The measured values were interpolated or scaled from other doses, and the other elements and quantities are unchecked at this one. Measured with Gd alone, in other stacks: about −0.35 V from a cap of unknown dose, though +0.11 V without the gate's silicon overlayer (Caraveo-Frescas et al., Applied Physics Letters, 2012). No measured shift was compared for Sm.", "limits": "There is no silicon channel, gate metal or fixed charge, and the layer was put at the interface by hand. The potentials have no explicit long-range electrostatics. PET-MAD's energies favour large dipoles more than r²SCAN's do, so it probably exaggerates differences between layers. The slab's free faces can set its gap. The melt's height is fixed by an assumed volume for each oxide, which the added thickness mostly repeats.", "note": "This is one small glass. Its step scatters from glass to glass by 0.6 to 1.2 V, depending on the layer, so only the mean of many is a prediction. A state's shares are of its weight inside VASP's PAW spheres, and another division would give other shares.", "caution": "Some of these results are doubtful; see the notes after them.", "zero_of_the_shifts": "The blank only adds HfO₂ to HfO₂, which should shift nothing, yet its vacuum step lies 0.21 ± 0.05 V from that of the stack with no layer, for an unknown cause. So the zero of these shifts is unsure by about that much, and those from the blank were mostly more negative than the measured ones.", "threshold_shift_of_all_cells_V": {"mean": -0.301, "standard_error": 0.076, "cells": 128, "mean_from_the_stack_with_no_layer": -0.088}, "r2SCAN": {"vacuum_step_hafnia_less_silica_eV": -0.69, "slab_gap_eV": 4.122, "highest_filled_state_shares": {"Si": 0.0, "O": 0.94, "Hf": 0.06, "Sm": 0.0, "Gd": 0.0}, "lowest_empty_state_shares": {"Si": 0.14, "O": 0.3, "Hf": 0.51, "Sm": 0.02, "Gd": 0.04}, "threshold_shift_V": -1.718, "largest_force_left_eV_per_angstrom": 0.089, "dopants": {"Gd": {"effective_coordination_number": 5.6, "oxygen_bond_angstrom": 2.296, "share_of_its_oxygens_on_Si": 0.45, "share_of_its_oxygens_on_Hf": 0.64}, "Sm": {"effective_coordination_number": 5.24, "oxygen_bond_angstrom": 2.303, "share_of_its_oxygens_on_Si": 0.75, "share_of_its_oxygens_on_Hf": 0.33}}, "Si_O_Si_bridges": 42, "oxygens_on_one_Si": 13, "O_O_bonds": 0}, "structure_from_the_learned_potentials": {"cell_angstrom": [10.5, 10.5, 28.0], "elements": "Si O O O O O Si O O O O O Si Si O Si O O O Si O O O Si O Si Si Si O O Si Si O Si Si Si O O O Si Si O Si O O Si O O O O O Si O Si O O O O Si O Si O Si O O O O O O O O O O O O O O O Hf Hf O O O O O Hf Hf Hf Hf O O O O O O O Hf O Hf Hf O Hf O Hf Hf O O O O O Hf O O O O O O Hf O O O Hf O O Hf Hf O Hf O O Hf O Hf Hf O Hf O O O O O O Hf Hf Sm O O Gd O O Gd Sm O O", "tags": "1101111100111111100001001000011101100010000010000010101010100010111001111112221212212121112122112122222122211121121221121211111222122122111222111111111111", "positions_angstrom": [[10.072, 1.381, 11.809], [1.156, 7.062, 12.62], [5.498, 1.942, 7.788], [4.843, 9.197, 11.488], [8.818, 2.416, 12.189], [3.679, 7.639, 9.932], [2.47, 6.723, 9.403], [1.976, 3.399, 15.289], [8.62, 5.064, 6.688], [3.021, 6.167, 7.994], [4.466, 0.925, 12.988], [7.684, 4.812, 11.595], [5.346, 10.253, 10.301], [7.743, 3.528, 12.508], [3.825, 6.868, 12.455], [7.577, 7.376, 15.369], [6.0, 6.728, 10.926], [2.45, 4.68, 5.785], [6.457, 4.384, 8.017], [3.416, 8.642, 6.249], [3.221, 0.674, 7.428], [8.075, 5.943, 9.296], [1.993, 8.897, 7.045], [6.089, 3.212, 6.965], [8.69, 6.447, 14.4], [8.752, 9.887, 7.31], [2.376, 6.126, 6.479], [6.188, 8.374, 7.8], [5.011, 3.895, 5.962], [4.251, 0.902, 9.713], [2.32, 6.107, 12.168], [6.02, 1.196, 12.657], [9.232, 0.253, 6.01], [7.594, 6.272, 10.826], [9.122, 4.937, 14.816], [0.744, 7.982, 7.571], [3.233, 3.182, 7.78], [9.786, 8.64, 7.482], [1.1, 7.551, 9.109], [7.53, 5.58, 7.804], [8.826, 3.444, 6.589], [0.48, 1.343, 7.628], [0.002, 1.269, 6.068], [3.533, 9.895, 5.218], [2.252, 5.648, 10.602], [3.462, 3.5, 6.181], [7.404, 2.807, 6.118], [4.726, 8.61, 7.182], [8.807, 0.345, 8.629], [3.287, 2.171, 5.274], [5.992, 8.052, 15.027], [3.953, 1.818, 8.329], [0.919, 1.866, 12.512], [2.821, 0.724, 5.821], [2.345, 4.695, 13.038], [9.991, 2.781, 5.661], [6.241, 2.867, 12.727], [9.069, 2.975, 8.131], [4.672, 7.606, 11.205], [6.768, 6.92, 7.382], [9.789, 1.638, 8.688], [0.836, 6.633, 6.641], [1.622, 4.77, 14.532], [7.237, 9.408, 7.136], [6.4, 0.676, 11.159], [10.287, 1.669, 10.208], [9.158, 4.529, 16.341], [3.229, 7.18, 5.568], [1.272, 0.677, 5.307], [3.33, 8.647, 14.927], [7.96, 3.925, 14.122], [6.011, 9.15, 9.272], [1.117, 1.582, 17.714], [8.816, 5.732, 19.068], [9.025, 0.261, 16.977], [10.049, 5.418, 22.732], [1.992, 5.424, 22.772], [7.56, 3.676, 20.964], [2.764, 2.027, 16.762], [0.844, 0.169, 22.352], [6.091, 0.081, 16.924], [10.087, 3.668, 20.775], [1.993, 8.918, 22.772], [4.131, 6.911, 16.965], [4.794, 5.43, 22.713], [10.403, 0.332, 18.576], [3.425, 8.923, 21.237], [5.194, 3.382, 18.691], [7.666, 5.243, 17.504], [3.462, 0.054, 16.975], [4.795, 1.93, 22.715], [8.929, 9.139, 19.132], [10.086, 7.17, 20.776], [4.835, 7.175, 20.755], [2.163, 0.834, 15.095], [6.154, 1.61, 18.946], [8.677, 5.426, 21.26], [3.658, 8.813, 19.128], [8.677, 1.926, 21.259], [0.845, 7.171, 22.354], [7.562, 7.178, 20.964], [6.085, 0.178, 22.347], [4.794, 8.927, 22.711], [1.783, 9.513, 15.899], [0.846, 3.67, 22.354], [2.306, 0.17, 20.954], [4.834, 3.673, 20.759], [3.63, 3.835, 17.349], [6.692, 5.866, 15.767], [0.865, 6.241, 17.933], [6.087, 3.677, 22.346], [4.638, 4.96, 14.448], [8.291, 7.274, 16.958], [7.234, 5.428, 22.776], [3.654, 1.881, 18.928], [2.309, 3.673, 20.957], [10.05, 8.926, 22.731], [7.53, 0.144, 18.369], [6.039, 5.426, 18.738], [1.996, 1.919, 22.771], [6.488, 3.544, 17.03], [6.087, 7.178, 22.344], [3.534, 5.716, 19.191], [4.597, 2.202, 15.349], [2.627, 5.604, 17.471], [5.089, 7.303, 18.79], [8.259, 8.731, 14.685], [3.426, 1.923, 21.24], [7.237, 1.929, 22.782], [7.558, 0.179, 20.965], [4.366, 6.892, 14.96], [7.234, 8.929, 22.777], [3.425, 5.425, 21.239], [4.663, 0.031, 18.594], [2.306, 7.173, 20.952], [8.676, 8.929, 21.258], [6.207, 9.0, 18.848], [8.843, 1.541, 19.145], [2.237, 6.016, 15.37], [4.833, 0.176, 20.758], [10.054, 1.92, 22.728], [10.085, 0.166, 20.772], [9.869, 7.377, 18.492], [5.893, 3.684, 15.106], [2.72, 2.161, 13.477], [0.709, 9.089, 17.68], [0.296, 9.358, 14.704], [8.948, 0.156, 14.775], [6.856, 0.651, 13.933], [9.603, 10.45, 12.421], [4.994, 10.326, 15.112], [9.819, 8.16, 12.978], [8.505, 7.352, 11.512], [0.056, 4.749, 14.132]]}, "structure_after_r2SCAN": {"cell_angstrom": [10.5, 10.5, 28.0], "elements": "Si O O O O O Si O O O O O Si Si O Si O O O Si O O O Si O Si Si Si O O Si Si O Si Si Si O O O Si Si O Si O O Si O O O O O Si O Si O O O O Si O Si O Si O O O O O O O O O O O O O O O Hf Hf O O O O O Hf Hf Hf Hf O O O O O O O Hf O Hf Hf O Hf O Hf Hf O O O O O Hf O O O O O O Hf O O O Hf O O Hf Hf O Hf O O Hf O Hf Hf O Hf O O O O O O Hf Hf Sm O O Gd O O Gd Sm O O", "tags": "1101111100111111100001001000011101100010000010000010101010100010111001111112221212212121112122112122222122211121121221121211111222122122111222111111111111", "positions_angstrom": [[10.125, 1.64, 11.794], [1.278, 7.318, 12.513], [5.498, 1.942, 7.788], [4.908, 9.315, 11.472], [8.893, 2.696, 12.153], [3.71, 7.752, 9.884], [2.519, 6.785, 9.397], [1.951, 3.733, 15.337], [8.62, 5.064, 6.688], [3.021, 6.167, 7.994], [4.561, 1.14, 12.923], [7.786, 5.097, 11.648], [5.403, 10.357, 10.286], [7.792, 3.776, 12.496], [3.925, 7.025, 12.411], [7.611, 7.735, 15.337], [6.054, 6.86, 10.806], [2.45, 4.68, 5.785], [6.457, 4.384, 8.017], [3.416, 8.642, 6.249], [3.221, 0.674, 7.428], [8.123, 5.972, 9.26], [1.993, 8.897, 7.045], [6.089, 3.212, 6.965], [8.647, 6.742, 14.341], [8.752, 9.887, 7.31], [2.376, 6.126, 6.479], [6.188, 8.374, 7.8], [5.011, 3.895, 5.962], [4.248, 0.964, 9.729], [2.416, 6.302, 12.146], [6.106, 1.43, 12.576], [9.232, 0.253, 6.01], [7.666, 6.464, 10.755], [9.115, 5.249, 14.79], [0.744, 7.982, 7.571], [3.233, 3.182, 7.78], [9.786, 8.64, 7.482], [1.121, 7.568, 9.106], [7.53, 5.58, 7.804], [8.826, 3.444, 6.589], [0.48, 1.343, 7.628], [0.002, 1.269, 6.068], [3.533, 9.895, 5.218], [2.366, 5.726, 10.614], [3.462, 3.5, 6.181], [7.404, 2.807, 6.118], [4.726, 8.61, 7.182], [8.807, 0.345, 8.629], [3.287, 2.171, 5.274], [6.045, 8.426, 14.99], [3.953, 1.818, 8.329], [0.97, 2.171, 12.45], [2.821, 0.724, 5.821], [2.371, 4.946, 13.077], [9.991, 2.781, 5.661], [6.297, 3.103, 12.588], [9.069, 2.975, 8.131], [4.739, 7.736, 11.139], [6.768, 6.92, 7.382], [9.789, 1.638, 8.688], [0.836, 6.633, 6.641], [1.636, 5.095, 14.556], [7.237, 9.408, 7.136], [6.462, 0.823, 11.094], [10.311, 1.76, 10.181], [9.138, 4.864, 16.322], [3.229, 7.18, 5.568], [1.272, 0.677, 5.307], [3.388, 8.962, 14.938], [7.968, 4.185, 14.116], [6.014, 9.229, 9.245], [1.175, 1.997, 17.712], [8.886, 6.17, 19.027], [9.076, 0.677, 16.974], [10.107, 5.866, 22.68], [2.05, 5.871, 22.719], [7.618, 4.123, 20.911], [2.806, 2.413, 16.753], [0.902, 0.616, 22.3], [6.153, 0.538, 16.914], [10.144, 4.115, 20.722], [2.051, 9.365, 22.719], [4.175, 7.276, 16.941], [4.851, 5.877, 22.661], [10.446, 0.76, 18.551], [3.482, 9.37, 21.185], [5.236, 3.81, 18.665], [7.71, 5.665, 17.501], [3.517, 0.445, 16.953], [4.853, 2.377, 22.663], [8.972, 9.57, 19.093], [10.144, 7.617, 20.723], [4.892, 7.622, 20.702], [2.204, 1.181, 15.09], [6.2, 2.057, 18.926], [8.735, 5.873, 21.207], [3.717, 9.249, 19.087], [8.734, 2.373, 21.207], [0.902, 7.618, 22.302], [7.62, 7.625, 20.912], [6.142, 0.625, 22.294], [4.851, 9.374, 22.659], [1.862, 9.87, 15.898], [0.903, 4.117, 22.302], [2.364, 0.617, 20.901], [4.891, 4.12, 20.706], [3.693, 4.233, 17.301], [6.688, 6.259, 15.774], [0.927, 6.726, 17.852], [6.144, 4.124, 22.294], [4.684, 5.288, 14.441], [8.349, 7.639, 16.914], [7.291, 5.875, 22.724], [3.714, 2.303, 18.885], [2.366, 4.12, 20.904], [10.107, 9.373, 22.679], [7.578, 0.593, 18.354], [6.097, 5.875, 18.71], [2.053, 2.366, 22.719], [6.522, 3.959, 17.03], [6.144, 7.625, 22.291], [3.575, 6.136, 19.149], [4.627, 2.565, 15.296], [2.669, 5.996, 17.448], [5.127, 7.737, 18.75], [8.335, 9.062, 14.656], [3.483, 2.37, 21.187], [7.294, 2.376, 22.729], [7.616, 0.626, 20.913], [4.452, 7.222, 14.966], [7.291, 9.376, 22.725], [3.482, 5.872, 21.187], [4.718, 0.461, 18.563], [2.363, 7.62, 20.9], [8.734, 9.376, 21.205], [6.247, 9.417, 18.787], [8.898, 1.982, 19.107], [2.3, 6.346, 15.343], [4.89, 0.623, 20.706], [10.111, 2.367, 22.675], [10.142, 0.613, 20.72], [9.928, 7.817, 18.464], [5.924, 4.033, 15.133], [2.834, 2.507, 13.419], [0.754, 9.529, 17.674], [0.389, 9.658, 14.711], [9.058, 0.506, 14.768], [6.953, 0.957, 13.871], [9.662, 10.726, 12.416], [5.05, 10.661, 15.091], [9.887, 8.431, 12.891], [8.556, 7.623, 11.326], [0.071, 5.105, 14.132]]}, "notes_on_the_results": {"known_limit": "Where our DFT code holds a lanthanide's 4f shell in the core, it uses pslibrary's PAW files with an added f projector. That projector was set by agreement with VASP, so a repeat in VASP isn't wholly independent. "}, "run_times": ["melt and quench of 2 cells with the learned potential PET-MAD, 64 runs (154 atoms): 2,703 to 4,880 s each on 4 vCPUs (AMD EPYC).", "r²SCAN relaxation in VASP, 128 runs (154 atoms): 825 to 3,685 s each on 16 vCPUs (AMD EPYC, Intel Xeon).", "HSE06 single point in VASP, 4 runs (154 atoms): 1,452 to 1,565 s each on 16 vCPUs (AMD EPYC)."]}